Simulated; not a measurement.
{"formula": "La10Ga3As3", "space_group": "P-62m", "property": "relaxed structure and formation energy", "method": {"name": "r²SCAN", "program": "dft", "known_error": "On alloys and other crystals with few anions or none in our tests, it missed measured formation enthalpies by 0.05 eV per atom and volumes by 1.5% on average. Its competing phases and elements may have used any of our builds. Put on one zero, their energies agreed within 0.13 meV per atom in nine of ten, but about one magnetic run in fifty ended in another state."}, "notes": ["The hull is built from a list of measured and predicted phases of these elements, in the same method. Most of those were relaxed by a learned potential and then loosely by DFT, which in a few left the potential's cell as it was.", "The states at the Fermi level are averaged over about 0.1 eV.", "A label such as La1 counts that element's sites, in the structure's order.", "Our list of phases has no other structure of this formula, so none was compared."], "caution": "Some of these results are doubtful; see the notes after them.", "structure": {"cell": {"a": 9.058, "c": 6.8}, "sites": [["La", "3f", 0.2531, 0, 0], ["La", "3g", 0.7531, 0, 0.5], ["La", "4h", "1/3", "2/3", 0.2666], ["Ga", "3f", 0.6087, 0, 0], ["As", "3g", 0.3831, 0, 0.5]], "relaxed_in": "r²SCAN", "before_relaxation": {"source": "a guess, made by putting other elements into a known structure and scaling its cell", "space_group": "P-62m", "cell": {"a": 8.966, "c": 6.648}, "sites": [["La", "3f", 0.2387, 0, 0], ["La", "3g", 0.7635, 0, 0.5], ["La", "4h", "1/3", "2/3", 0.2368], ["Ga", "3f", 0.6068, 0, 0], ["As", "3g", 0.3987, 0, 0.5]]}}, "values": {"formation_energy_eV_per_atom": -0.885, "energy_above_hull_meV_per_atom": 86, "cohesive_energy_eV_per_atom": 4.41, "band_gap_eV": 0.0, "states_at_fermi_level_per_eV_per_atom": 0.81, "unenhanced_sommerfeld_coefficient_mJ_per_K2_per_mol_of_atoms": 1.9, "density_g_per_cm3": 6.27, "volume_Å3_per_atom": 30.2, "magnetic_order": "ferromagnetic", "kind_of_order_is_decided_in_this_method": false, "net_moment_μB_per_formula_unit": 0.75, "dimensions_of_bonding": 3, "is_polar": false, "nearest_neighbours_Å": {"La–As": 3.05, "La–Ga": 3.11, "La–La": 3.17}, "neighbours": {"La1": "3 Ga (2 at 3.11 and 1 at 3.22 Å), 2 As at 3.60 Å and 10 La (4 at 3.89, 2 at 3.97 and 4 at 4.09 Å)", "La2": "3 As (2 at 3.05 and 1 at 3.35 Å), 2 Ga at 3.64 Å and 6 La (4 at 3.82 and 2 at 3.87 Å)", "La3": "8 La (1 at 3.17 and 7 at 3.63 to 3.89 Å), 3 As at 3.24 Å and 3 Ga at 3.33 Å", "Ga": "9 La at 3.11 to 3.64 Å", "As": "9 La at 3.05 to 3.60 Å"}, "lowest_mixture_of_other_formulas": [{"formula": "LaAs", "space_group": "Fm-3m", "share_of_atoms": 0.375, "formation_energy_eV_per_atom": -1.838, "structure_is_from": "the Materials Project"}, {"formula": "La3Ga", "space_group": "P2_1/c", "share_of_atoms": 0.375, "formation_energy_eV_per_atom": -0.38, "structure_is_from": "our own calculations"}, {"formula": "La5Ga3", "space_group": "P4/ncc", "share_of_atoms": 0.25, "formation_energy_eV_per_atom": -0.557, "structure_is_from": "the Materials Project"}], "energy_above_that_mixture_meV_per_atom": 86}, "notes_on_the_results": {"notes": ["DFT reaches this structure both by itself and after a learned potential has taken the relaxation's first steps. No distortion of lower symmetry was looked for, except any that an order of spins or orbitals brings, so the crystal may be unstable against one.", "Through its 2 As, La1 shares corners with 16 La (La–As–La 69 to 142°). Through its 3 As, La2 shares edges with 4 La, and corners with 16 La (La–As–La 75 to 141°). Through its 3 As, La3 shares a face with 1 La, edges with 3 La, and corners with 15 La (La–As–La 69 to 142°). That count leaves out Ga.", "The formation energy is relative to double hcp La, α-Ga and black As (not its usual form).", "The magnetic order is undecided, since the lowest states are too close to rank with confidence. DFT often gives a metal weak moments that the real one lacks, so this one's may not be real."]}, "run_times": {"relaxation_and_ground_state": ["The learned potential PET-MAD, first guess at the structure, which DFT may not use (16 atoms): 14 s on 4 vCPUs (AMD EPYC).", "r²SCAN single point, 3 runs (16 atoms): from 38 s (150 k-points, light settings) to 93 s (36 k-points, spin-polarised) on 4 vCPUs (Intel Xeon), summing to 3.3 min.", "r²SCAN single point, 8 runs: from 14 s (16 atoms, 288 k-points) to 98 s (16 atoms, 150 k-points, spin-polarised, light settings) on 16 vCPUs, summing to 5.3 min.", "r²SCAN relaxation, 4 runs (16 atoms, spin-polarised): from 41 s (36 k-points, 10 steps) to 3.0 min (150 k-points, 11 steps) on 16 vCPUs (AMD EPYC), summing to 6.5 min.", "r²SCAN single point with band energies (16 atoms, 288 k-points, bands at 68 k-points, spin-polarised): 75 s on 16 vCPUs (AMD EPYC).", "Together these used 3.7 vCPU-hours."]}}